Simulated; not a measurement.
{"material": "amorphous SiO₂/largely crystalline HfO₂ with an oxide layer of 75% Y and 25% Eu", "family": "dipole layers between amorphous silica and largely crystalline hafnia", "design": {"dopant": "Y", "codopant": "Eu", "share": 25}, "added_cations_1e14_per_cm2": {"Eu": 1.81, "Y": 5.44}, "method": "Learned potentials made this structure. NEP89 quenched the two films, and PET-MAD relaxed them, and then, with every mass set to 25 u, melted the middle of the stack at 5000 K, held it at 3200 K for 4.5 ps, cooled it to 1400 K in 9 ps and then to 100 K, and relaxed it. r²SCAN in VASP at 420 eV (PAW, Γ point, dipole correction) then relaxed it for up to 12 steps, towards 0.12 eV/Å. Atoms tagged 0 stayed where the potentials put them, and those tagged 2 moved as one body. A threshold shift is the vacuum step of a blank, which is the same stack with a layer of HfO₂, less this stack's. The learned potential is poor for open 4f shells, so it melted Y in place of Eu, and only the DFT relaxation tells the two apart. There Eu is trivalent, with its 4f electrons held in the core, so their levels are left out of the gap. Our DFT code has no PAW file of Eu, Gd or Yb with 4f in the core, so VASP calculated these cells. The undoped ones are our DFT code's.", "check_against_measurements": "This method missed its check: for six elements, differences between mean shifts were 0.32 V off, where 0.25 was allowed and predicting no change gives 0.44. That supports a large change's direction, and not its size. The other quantities are unchecked. No measured shift was compared for Eu. Measured with Y alone, in other stacks: −0.14 V for 0.1 nm of its oxide, and −0.22 V for 0.7 nm (Zheng et al., IEEE Transactions on Electron Devices, 2022).", "limits": "There is no silicon channel, gate metal or fixed charge, and the layer was put at the interface by hand. The potentials have no explicit long-range electrostatics. PET-MAD's energies favour large dipoles more than r²SCAN's do, so it probably exaggerates differences between layers. The slab's free faces can set its gap. The melt's height is fixed by an assumed volume for each oxide, which the added thickness mostly repeats.", "note": "This is one small glass. Its step scatters from glass to glass by 0.6 to 1.2 V, depending on the layer, so only the mean of many is a prediction. A state's shares are of its weight inside VASP's PAW spheres, and another division would give other shares.", "zero_of_the_shifts": "The blank only adds HfO₂ to HfO₂, which should shift nothing, yet its vacuum step lies 0.26 ± 0.05 V from that of the stack with no layer, for an unknown cause. So the zero of these shifts is unsure by about that much, and those from the blank were mostly more negative than the measured ones.", "threshold_shift_of_all_cells_V": {"mean": -0.601, "standard_error": 0.073, "cells": 128, "mean_from_the_stack_with_no_layer": -0.336}, "r2SCAN": {"vacuum_step_hafnia_less_silica_eV": -0.599, "slab_gap_eV": 4.403, "highest_filled_state_shares": {"O": 0.91, "Si": 0.0, "Hf": 0.05, "Y": 0.03, "Eu": 0.01}, "lowest_empty_state_shares": {"O": 0.15, "Si": 0.0, "Hf": 0.85, "Y": 0.0, "Eu": 0.0}, "threshold_shift_V": -0.135, "largest_force_left_eV_per_angstrom": 0.197, "dopants": {"Eu": {"effective_coordination_number": 6.61, "oxygen_bond_angstrom": 2.365, "share_of_its_oxygens_on_Si": 0.29, "share_of_its_oxygens_on_Hf": 0.79}, "Y": {"effective_coordination_number": 4.84, "oxygen_bond_angstrom": 2.222, "share_of_its_oxygens_on_Si": 0.48, "share_of_its_oxygens_on_Hf": 0.52}}, "Si_O_Si_bridges": 42, "oxygens_on_one_Si": 12, "O_O_bonds": 0}, "structure_from_the_learned_potentials": {"cell_angstrom": [10.5, 10.5, 29.0], "elements": "O O Si O O O O O O O Si O O O Si Si O O Si Si O O Si Si O O Si O Si Si O Si Si Si Si Si O Si Si O Si O Si O O O O O Si O O O O O O Si O O O O O O O Si O O Si O O O O O O Hf Hf Hf O O O Hf O O O O O Hf O O O Hf Hf Hf O O O Hf O O O O O Hf O O O O O O O Hf O O O O Hf O Hf O O Hf Hf O O O Hf O O O O O Hf O Hf Hf Hf Hf O Hf O O O Hf O Hf O Y Y O Y O O O Y O O Eu Eu O O O Y O Y O", "tags": "10100010110100101111011010000011100011111111101011110000100000100001011122112221211122111112122221211212212122121111121221112222222111121112222111111111111111111111", "positions_angstrom": [[8.518, 8.688, 10.065], [10.096, 2.97, 5.992], [1.273, 9.848, 11.123], [10.276, 7.886, 8.115], [8.275, 9.634, 7.472], [0.673, 5.413, 7.234], [8.651, 5.421, 9.957], [6.567, 9.819, 5.327], [0.683, 5.94, 9.571], [1.576, 0.684, 11.917], [7.968, 6.648, 6.341], [5.682, 8.32, 14.72], [10.433, 0.871, 7.537], [6.603, 4.826, 8.333], [5.369, 6.798, 14.513], [10.237, 1.318, 5.982], [1.9, 2.376, 18.583], [8.657, 1.864, 12.958], [8.454, 0.447, 13.929], [3.007, 5.158, 11.255], [8.426, 7.992, 5.485], [3.647, 1.929, 11.091], [5.698, 4.863, 12.283], [3.906, 7.888, 7.891], [3.607, 6.562, 10.785], [9.047, 0.356, 5.358], [1.273, 0.52, 8.368], [5.052, 3.951, 6.512], [8.095, 9.594, 5.859], [8.754, 8.41, 8.424], [4.109, 4.566, 12.354], [3.866, 8.16, 10.867], [3.188, 2.58, 9.683], [2.573, 0.771, 5.828], [4.541, 2.48, 6.962], [5.128, 10.182, 5.992], [2.351, 8.656, 11.418], [7.822, 3.144, 12.292], [8.862, 8.737, 11.685], [10.436, 9.211, 11.751], [7.25, 4.613, 9.816], [5.0, 8.714, 11.785], [2.888, 1.5, 12.495], [2.896, 4.151, 10.003], [1.759, 5.354, 12.247], [2.347, 10.496, 7.263], [7.074, 0.593, 14.734], [4.578, 6.407, 7.742], [10.077, 4.65, 9.705], [0.041, 3.664, 10.851], [6.095, 5.215, 10.775], [7.61, 3.176, 10.646], [7.896, 7.128, 7.91], [5.435, 1.147, 6.674], [3.135, 2.264, 6.166], [9.962, 4.317, 6.954], [8.051, 9.85, 12.629], [4.354, 2.448, 8.569], [2.32, 7.533, 7.652], [6.473, 6.124, 5.984], [8.878, 5.3, 6.231], [1.109, 0.936, 5.147], [4.04, 8.611, 9.325], [0.96, 6.769, 8.128], [9.624, 3.639, 8.401], [4.681, 8.892, 6.877], [5.628, 5.337, 7.135], [1.865, 1.858, 9.086], [3.78, 10.468, 5.068], [9.583, 0.048, 15.008], [2.173, 2.724, 13.3], [1.028, 9.96, 9.542], [5.68, 5.647, 21.921], [6.935, 2.145, 23.503], [3.163, 3.774, 17.9], [5.72, 2.2, 19.802], [8.404, 5.649, 22.108], [5.681, 2.145, 21.92], [5.643, 0.396, 23.877], [0.479, 8.987, 16.19], [5.642, 7.402, 23.877], [4.146, 9.276, 18.256], [1.829, 4.295, 16.369], [7.294, 5.602, 18.014], [0.388, 3.897, 23.869], [9.52, 7.397, 22.396], [9.398, 7.338, 16.051], [7.119, 7.31, 19.837], [6.314, 3.458, 12.87], [3.104, 0.47, 18.583], [8.393, 7.492, 18.276], [6.938, 9.144, 23.503], [1.701, 0.279, 20.001], [3.156, 2.148, 22.117], [5.684, 9.142, 21.919], [9.518, 3.897, 22.395], [0.389, 0.396, 23.87], [3.856, 6.337, 14.646], [8.405, 9.146, 22.109], [9.065, 4.554, 16.189], [9.913, 5.708, 18.29], [4.268, 7.4, 22.407], [9.702, 7.469, 20.208], [8.085, 7.395, 23.926], [2.83, 3.897, 23.929], [4.532, 7.178, 20.165], [5.642, 3.899, 23.878], [4.535, 3.931, 20.28], [8.083, 3.897, 23.921], [1.68, 9.146, 23.502], [10.038, 3.894, 20.137], [0.388, 7.397, 23.87], [6.422, 5.925, 15.463], [2.195, 5.224, 18.911], [5.914, 5.629, 19.809], [4.731, 5.329, 18.03], [0.32, 1.956, 19.762], [0.431, 5.641, 21.913], [7.13, 3.774, 19.745], [1.682, 5.645, 23.501], [6.937, 5.647, 23.502], [1.7, 7.666, 19.745], [4.457, 0.517, 20.294], [9.773, 9.111, 18.058], [9.519, 0.398, 22.397], [3.153, 9.15, 22.117], [2.829, 0.398, 23.932], [3.154, 5.649, 22.115], [0.428, 2.145, 21.915], [8.085, 0.396, 23.924], [4.269, 0.398, 22.408], [9.681, 0.346, 20.318], [0.296, 5.668, 16.387], [0.396, 9.232, 19.763], [6.082, 4.443, 16.734], [4.27, 3.899, 22.406], [9.516, 2.057, 18.204], [0.634, 5.901, 19.887], [4.376, 3.668, 16.045], [0.43, 9.142, 21.915], [8.401, 2.146, 22.108], [1.682, 2.146, 23.501], [2.828, 7.397, 23.93], [8.654, 3.907, 18.285], [8.644, 4.409, 12.883], [5.597, 9.969, 13.444], [0.86, 7.341, 12.949], [7.174, 2.865, 17.181], [3.053, 4.366, 14.552], [1.455, 7.284, 16.866], [6.907, 0.734, 19.152], [9.018, 7.382, 12.564], [3.259, 7.28, 18.292], [3.887, 0.702, 13.408], [7.198, 8.95, 17.717], [5.891, 9.215, 19.607], [8.432, 6.068, 14.42], [4.414, 2.098, 18.205], [1.238, 8.661, 14.434], [6.093, 6.189, 13.119], [0.242, 3.732, 12.897], [0.272, 5.596, 14.3], [7.959, 0.551, 17.291], [1.677, 10.102, 17.356]]}, "structure_after_r2SCAN": {"cell_angstrom": [10.5, 10.5, 29.0], "elements": "O O Si O O O O O O O Si O O O Si Si O O Si Si O O Si Si O O Si O Si Si O Si Si Si Si Si O Si Si O Si O Si O O O O O Si O O O O O O Si O O O O O O O Si O O Si O O O O O O Hf Hf Hf O O O Hf O O O O O Hf O O O Hf Hf Hf O O O Hf O O O O O Hf O O O O O O O Hf O O O O Hf O Hf O O Hf Hf O O O Hf O O O O O Hf O Hf Hf Hf Hf O Hf O O O Hf O Hf O Y Y O Y O O O Y O O Eu Eu O O O Y O Y O", "tags": "10100010110100101111011010000011100011111111101011110000100000100001011122112221211122111112122221211212212122121111121221112222222111121112222111111111111111111111", "positions_angstrom": [[8.447, 8.712, 10.016], [10.096, 2.97, 5.992], [1.203, 9.849, 11.12], [10.276, 7.886, 8.115], [8.275, 9.634, 7.472], [0.673, 5.413, 7.234], [8.622, 5.394, 9.968], [6.567, 9.819, 5.327], [0.651, 5.944, 9.571], [1.494, 0.688, 11.91], [7.968, 6.648, 6.341], [5.814, 8.15, 14.629], [10.433, 0.871, 7.537], [6.603, 4.826, 8.333], [5.205, 6.721, 14.329], [10.237, 1.318, 5.982], [1.583, 2.49, 18.51], [8.567, 1.811, 12.85], [8.335, 0.425, 13.802], [2.924, 5.132, 11.224], [8.426, 7.992, 5.485], [3.569, 1.944, 11.099], [5.584, 4.757, 12.197], [3.906, 7.888, 7.891], [3.525, 6.548, 10.791], [9.047, 0.356, 5.358], [1.273, 0.52, 8.368], [5.052, 3.951, 6.512], [8.095, 9.594, 5.859], [8.754, 8.41, 8.424], [4.0, 4.486, 12.31], [3.794, 8.141, 10.874], [3.166, 2.586, 9.67], [2.573, 0.771, 5.828], [4.541, 2.48, 6.962], [5.128, 10.182, 5.992], [2.281, 8.654, 11.389], [7.738, 3.082, 12.188], [8.774, 8.733, 11.628], [10.34, 9.223, 11.693], [7.23, 4.57, 9.794], [4.925, 8.678, 11.811], [2.8, 1.506, 12.503], [2.857, 4.161, 9.939], [1.665, 5.291, 12.205], [2.347, 10.496, 7.263], [6.978, 0.577, 14.652], [4.578, 6.407, 7.742], [10.058, 4.64, 9.709], [0.021, 3.633, 10.835], [6.001, 5.093, 10.696], [7.582, 3.106, 10.541], [7.896, 7.128, 7.91], [5.435, 1.147, 6.674], [3.135, 2.264, 6.166], [9.962, 4.317, 6.954], [7.926, 9.826, 12.547], [4.354, 2.448, 8.569], [2.32, 7.533, 7.652], [6.473, 6.124, 5.984], [8.878, 5.3, 6.231], [1.109, 0.936, 5.147], [4.026, 8.59, 9.334], [0.96, 6.769, 8.128], [9.624, 3.639, 8.401], [4.681, 8.892, 6.877], [5.628, 5.337, 7.135], [1.854, 1.871, 9.051], [3.78, 10.468, 5.068], [9.485, 0.028, 14.842], [2.079, 2.722, 13.31], [1.013, 9.964, 9.531], [5.243, 5.7, 21.732], [6.498, 2.198, 23.313], [2.856, 3.88, 17.88], [5.299, 2.246, 19.641], [7.966, 5.702, 21.918], [5.244, 2.199, 21.731], [5.206, 0.449, 23.688], [0.296, 9.155, 15.983], [5.204, 7.455, 23.687], [3.771, 9.35, 18.05], [1.612, 4.487, 16.339], [7.083, 5.694, 17.667], [-0.049, 3.951, 23.679], [9.082, 7.45, 22.206], [9.116, 7.36, 15.908], [6.739, 7.317, 19.55], [6.223, 3.355, 12.752], [2.747, 0.564, 18.291], [8.096, 7.538, 18.019], [6.5, 9.197, 23.313], [1.266, 0.267, 19.61], [2.718, 2.201, 21.927], [5.246, 9.195, 21.73], [9.08, 3.95, 22.205], [-0.048, 0.45, 23.68], [3.637, 6.483, 14.353], [7.968, 9.199, 21.919], [8.982, 4.536, 16.032], [9.637, 5.803, 18.103], [3.83, 7.453, 22.217], [9.267, 7.517, 20.017], [7.647, 7.448, 23.736], [2.392, 3.95, 23.739], [4.153, 7.257, 20.045], [5.204, 3.953, 23.688], [4.078, 3.958, 20.069], [7.645, 3.95, 23.732], [1.243, 9.199, 23.313], [9.615, 3.949, 19.926], [-0.05, 7.45, 23.68], [6.067, 5.631, 15.233], [1.857, 5.312, 18.866], [5.546, 5.724, 19.654], [4.404, 5.473, 17.917], [-0.046, 2.002, 19.583], [-0.006, 5.694, 21.723], [6.621, 3.88, 19.316], [1.244, 5.698, 23.312], [6.499, 5.7, 23.313], [1.281, 7.736, 19.607], [4.036, 0.6, 20.101], [9.581, 9.176, 17.822], [9.081, 0.451, 22.207], [2.716, 9.203, 21.927], [2.392, 0.451, 23.742], [2.716, 5.702, 21.926], [-0.009, 2.198, 21.725], [7.647, 0.449, 23.734], [3.832, 0.451, 22.218], [9.278, 0.412, 20.14], [0.088, 5.815, 16.257], [-0.052, 9.261, 19.641], [5.742, 4.399, 16.71], [3.832, 3.953, 22.216], [9.244, 2.122, 17.998], [0.259, 5.974, 19.738], [4.035, 3.742, 15.982], [-0.007, 9.196, 21.725], [7.964, 2.199, 21.919], [1.245, 2.2, 23.311], [2.39, 7.45, 23.74], [8.414, 3.996, 17.987], [8.538, 4.359, 12.769], [5.468, 9.908, 13.486], [0.744, 7.287, 12.821], [6.988, 2.898, 16.865], [2.784, 4.507, 14.491], [1.198, 7.44, 16.749], [6.536, 0.862, 18.952], [8.916, 7.359, 12.455], [2.896, 7.342, 18.2], [3.781, 0.655, 13.39], [6.971, 9.058, 17.541], [5.554, 9.298, 19.412], [8.179, 6.067, 14.306], [4.096, 2.171, 18.0], [1.051, 8.618, 14.284], [5.961, 6.14, 12.945], [0.119, 3.689, 12.889], [0.156, 5.601, 14.2], [7.702, 0.666, 17.143], [1.527, 10.419, 16.831]]}, "run_times": ["melt and quench of 2 cells with the learned potential PET-MAD, 64 runs (164 atoms): 2,312 to 5,777 s each on 4 vCPUs (AMD EPYC, Intel Xeon).", "r²SCAN relaxation in VASP, 128 runs (164 atoms): 1,114 to 4,416 s each on 16 vCPUs (AMD EPYC, Intel Xeon).", "HSE06 single point in VASP, 4 runs (164 atoms): 1,417 to 2,151 s each on 16 vCPUs (AMD EPYC)."]}